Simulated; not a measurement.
{"material": "amorphous SiO₂/largely crystalline HfO₂ with an oxide layer of 75% V and 25% Lu", "family": "dipole layers between amorphous silica and largely crystalline hafnia", "design": {"dopant": "Lu", "codopant": "V", "share": 75}, "added_cations_1e14_per_cm2": {"Lu": 1.81, "V": 5.44}, "method": "Learned potentials made this structure. NEP89 quenched the two films, and PET-MAD relaxed them, and then, with every mass set to 25 u, melted the middle of the stack at 5000 K, held it at 3200 K for 4.5 ps, cooled it to 1400 K in 9 ps and then to 100 K, and relaxed it. r²SCAN at 500 eV (PAW, Γ point, dipole correction) then relaxed it for up to 12 steps, towards 0.12 eV/Å. Atoms tagged 0 stayed where the potentials put them, and those tagged 2 moved as one body. The undoped stacks' and crystalline oxides' values were calculated beforehand in the DFT code, with the same PAW files. A threshold shift is the vacuum step of a blank, which is the same stack with a layer of HfO₂, less this stack's.", "check_against_measurements": "This method missed its check: for six elements, differences between mean shifts were 0.32 V off, where 0.25 was allowed and predicting no change gives 0.44. That supports a large change's direction, and not its size. The other quantities are unchecked. No measured shift was compared for Lu. No measured shift was compared for V.", "limits": "There is no silicon channel, gate metal or fixed charge, and the layer was put at the interface by hand. The potentials have no explicit long-range electrostatics. PET-MAD's energies favour large dipoles more than r²SCAN's do, so it probably exaggerates differences between layers. The slab's free faces can set its gap. The melt's height is fixed by an assumed volume for each oxide, which the added thickness mostly repeats.", "note": "This is one small glass. Its step scatters from glass to glass by 0.6 to 1.2 V, depending on the layer, so only the mean of many is a prediction. A state's shares are as the DFT code divides it among the atoms, and another division would give other shares.", "zero_of_the_shifts": "The blank only adds HfO₂ to HfO₂, which should shift nothing, yet its vacuum step lies 0.26 ± 0.05 V from that of the stack with no layer, for an unknown cause. So the zero of these shifts is unsure by about that much, and those from the blank were mostly more negative than the measured ones. This layer's mean shift is negative from the blank and positive from the stack with no layer, so the calculation doesn't show which way it moves a threshold.", "threshold_shift_of_all_cells_V": {"mean": -0.112, "standard_error": 0.066, "cells": 127, "mean_from_the_stack_with_no_layer": 0.15}, "r2SCAN": {"vacuum_step_hafnia_less_silica_eV": -2.442, "slab_gap_eV": 1.576, "highest_filled_state_shares": {"O": 0.86, "Si": 0.04, "Hf": 0.0, "V": 0.0, "Lu": 0.09}, "lowest_empty_state_shares": {"O": 0.22, "Si": 0.0, "Hf": 0.04, "V": 0.75, "Lu": 0.0}, "threshold_shift_V": 0.767, "largest_force_left_eV_per_angstrom": 0.423, "dopants": {"Lu": {"effective_coordination_number": 3.98, "oxygen_bond_angstrom": 2.098, "share_of_its_oxygens_on_Si": 0.78, "share_of_its_oxygens_on_Hf": 0.22}, "V": {"effective_coordination_number": 3.77, "oxygen_bond_angstrom": 1.717, "share_of_its_oxygens_on_Si": 0.12, "share_of_its_oxygens_on_Hf": 0.67}}, "Si_O_Si_bridges": 41, "oxygens_on_one_Si": 14, "O_O_bonds": 0}, "structure_from_the_learned_potentials": {"cell_angstrom": [10.5, 10.5, 30.0], "elements": "O O O Si O O O Si Si Si O O O O Si O O O O O O O O O O Si Si O O O Si Si O Si O O Si O O O Si Si Si O Si O O Si O O O O O O O O Si O Si O O Si Si O Si O Si Si O Si O O O Hf O O Hf O O Hf O O O Hf O O Hf Hf Hf O O Hf Hf O O O Hf Hf O O O O O O O Hf O Hf Hf Hf O O O O O O O Hf O O Hf O O Hf O Hf O O O Hf Hf O Hf O O O O O O O O Hf Hf O V O O O O O O O O O Lu O V Lu O O V V O O O O O V O V", "tags": "10011101101011011000001010011010111000100000101001110010001011000011011122122111111212222111221121222212211112121222111122112111111121211222212111111111111111111111111111", "positions_angstrom": [[6.268, 9.46, 12.4], [8.244, 7.063, 5.211], [1.873, 1.411, 7.03], [5.676, 3.21, 19.164], [1.041, 1.433, 15.209], [2.424, 6.451, 10.262], [1.326, 9.439, 7.299], [6.785, 6.348, 10.764], [10.068, 2.742, 9.652], [7.905, 9.722, 8.506], [7.564, 3.44, 11.992], [9.821, 8.393, 6.489], [5.098, 7.537, 14.103], [8.239, 0.014, 18.046], [4.308, 3.884, 6.419], [2.602, 1.005, 11.493], [5.809, 3.121, 10.066], [9.495, 9.501, 8.836], [7.973, 9.884, 5.295], [5.726, 4.216, 5.696], [7.394, 2.097, 5.563], [3.8, 10.243, 7.524], [2.091, 3.17, 12.804], [7.485, 3.846, 7.612], [7.28, 5.825, 9.293], [7.238, 3.66, 5.999], [0.405, 1.994, 6.779], [1.038, 2.792, 10.27], [5.792, 5.272, 11.484], [1.698, 5.361, 7.766], [3.572, 6.912, 14.379], [2.68, 9.256, 8.147], [3.367, 3.628, 10.612], [2.967, 10.025, 10.977], [9.144, 1.844, 10.638], [7.784, 0.582, 7.625], [1.443, 4.853, 6.235], [3.001, 4.612, 5.725], [5.167, 3.02, 12.762], [8.394, 4.509, 5.221], [8.338, 4.94, 8.47], [3.43, 1.327, 7.42], [1.965, 6.646, 8.705], [0.536, 7.417, 8.762], [5.928, 9.213, 10.805], [4.382, 4.26, 8.023], [9.392, 4.239, 9.512], [0.031, 8.687, 7.892], [7.431, 8.528, 7.468], [2.194, 9.762, 9.593], [3.122, 6.37, 12.901], [4.546, 9.983, 10.612], [0.649, 3.451, 6.142], [0.347, 5.81, 5.432], [7.06, 9.844, 9.857], [4.195, 2.248, 6.332], [9.213, 5.822, 5.747], [9.158, 5.789, 7.374], [6.028, 3.661, 11.595], [9.852, 1.128, 5.899], [0.663, 6.824, 12.203], [2.251, 2.619, 11.324], [8.248, 0.815, 6.072], [3.086, 7.684, 8.086], [8.273, 8.459, 6.052], [10.147, 2.132, 8.175], [2.144, 7.111, 11.752], [4.361, 3.316, 9.372], [3.798, 1.894, 8.892], [8.865, 2.493, 12.113], [2.603, 8.708, 11.879], [5.817, 7.642, 10.531], [9.204, 1.079, 22.513], [5.281, 9.916, 23.214], [7.666, 9.308, 20.354], [4.007, 2.773, 24.412], [5.48, 6.236, 22.902], [8.761, 5.689, 14.446], [9.523, 7.885, 22.005], [0.052, 5.751, 18.419], [9.967, 3.516, 12.581], [8.29, 3.548, 16.165], [2.429, 9.877, 21.098], [2.9, 7.799, 24.158], [10.417, 10.096, 20.464], [1.112, 4.449, 22.719], [5.374, 2.703, 22.871], [7.834, 1.036, 24.05], [0.443, 6.446, 22.701], [2.671, 0.84, 19.039], [4.513, 6.326, 20.629], [5.068, 1.354, 16.402], [2.66, 4.452, 24.021], [3.461, 9.754, 24.607], [8.972, 3.936, 22.295], [7.181, 6.903, 21.86], [0.042, 2.647, 22.978], [8.675, 3.731, 20.322], [6.08, 8.185, 23.703], [6.929, 6.024, 24.399], [3.867, 4.356, 22.376], [6.395, 4.422, 22.495], [2.662, 2.444, 20.852], [8.794, 9.558, 24.012], [1.206, 8.394, 23.249], [6.63, 0.282, 19.516], [4.832, 9.884, 20.592], [8.627, 2.084, 17.605], [8.182, 7.412, 20.176], [8.055, 7.658, 23.573], [6.781, 4.255, 19.695], [9.203, 2.706, 24.531], [6.194, 2.578, 17.728], [1.529, 2.782, 24.584], [1.631, 6.208, 24.463], [1.184, 0.79, 23.043], [4.373, 5.983, 17.815], [3.345, 8.043, 20.516], [4.929, 10.225, 14.686], [1.61, 4.536, 19.336], [10.292, 9.886, 22.45], [3.934, 7.826, 22.5], [1.934, 6.575, 21.093], [3.175, 4.848, 20.567], [6.218, 0.093, 24.789], [3.01, 8.962, 16.865], [9.724, 3.699, 18.502], [1.482, 5.646, 17.035], [1.925, 2.778, 17.334], [10.029, 9.758, 18.601], [3.104, 4.531, 17.059], [9.092, 5.956, 17.085], [7.966, 4.35, 23.897], [9.878, 7.748, 18.839], [6.498, 0.975, 22.485], [9.398, 5.661, 20.233], [2.84, 8.16, 18.646], [6.728, 2.789, 24.38], [9.359, 6.082, 23.909], [3.884, 0.977, 22.536], [4.085, 6.064, 24.421], [1.236, 2.52, 19.37], [2.76, 1.173, 24.182], [5.383, 1.993, 20.271], [1.494, 1.13, 16.669], [2.7, 7.997, 15.174], [6.684, 1.54, 15.166], [6.521, 5.908, 16.137], [7.49, 9.435, 14.754], [0.043, 1.299, 18.055], [8.557, 1.201, 13.103], [3.187, 0.451, 16.433], [8.062, 6.641, 11.646], [3.624, 5.523, 15.227], [3.679, 3.834, 13.827], [4.163, 3.853, 18.953], [5.902, 9.082, 14.043], [9.584, 5.573, 12.501], [1.078, 9.755, 17.139], [7.993, 1.923, 19.571], [3.382, 0.672, 20.559], [8.16, 5.217, 15.9], [5.442, 0.123, 17.918], [5.048, 8.258, 16.746], [6.792, 7.164, 18.703], [4.036, 3.046, 15.852], [9.13, 0.963, 15.816], [5.73, 6.853, 17.386], [10.448, 2.65, 20.847], [8.016, 0.659, 14.655]]}, "structure_after_r2SCAN": {"cell_angstrom": [10.5, 10.5, 30.0], "elements": "O O O Si O O O Si Si Si O O O O Si O O O O O O O O O O Si Si O O O Si Si O Si O O Si O O O Si Si Si O Si O O Si O O O O O O O O Si O Si O O Si Si O Si O Si Si O Si O O O Hf O O Hf O O Hf O O O Hf O O Hf Hf Hf O O Hf Hf O O O Hf Hf O O O O O O O Hf O Hf Hf Hf O O O O O O O Hf O O Hf O O Hf O Hf O O O Hf Hf O Hf O O O O O O O O Hf Hf O V O O O O O O O O O Lu O V Lu O O V V O O O O O V O V", "tags": "10011101101011011000001010011010111000100000101001110010001011000011011122122111111212222111221121222212211112121222111122112111111121211222212111111111111111111111111111", "positions_angstrom": [[6.532, 9.481, 12.362], [8.244, 7.063, 5.211], [1.873, 1.411, 7.03], [5.556, 3.824, 19.325], [1.285, 1.852, 15.451], [2.433, 6.488, 10.272], [1.326, 9.439, 7.299], [6.769, 6.417, 10.727], [10.071, 2.747, 9.648], [7.905, 9.722, 8.506], [7.642, 3.61, 11.895], [9.821, 8.393, 6.489], [5.185, 7.773, 14.071], [8.571, 0.445, 18.188], [4.308, 3.884, 6.419], [2.556, 1.062, 11.506], [5.828, 3.129, 10.066], [9.495, 9.501, 8.836], [7.973, 9.884, 5.295], [5.726, 4.216, 5.696], [7.394, 2.097, 5.563], [3.8, 10.243, 7.524], [2.133, 3.307, 12.779], [7.485, 3.846, 7.612], [7.288, 5.851, 9.281], [7.238, 3.66, 5.999], [0.405, 1.994, 6.779], [1.035, 2.858, 10.272], [5.761, 5.336, 11.428], [1.698, 5.361, 7.766], [3.676, 7.176, 14.367], [2.68, 9.256, 8.147], [3.385, 3.654, 10.595], [2.974, 10.09, 11.01], [9.15, 1.86, 10.65], [7.784, 0.582, 7.625], [1.443, 4.853, 6.235], [3.001, 4.612, 5.725], [5.238, 3.148, 12.781], [8.394, 4.509, 5.221], [8.338, 4.94, 8.47], [3.43, 1.327, 7.42], [1.965, 6.646, 8.705], [0.536, 7.417, 8.762], [5.968, 9.271, 10.838], [4.382, 4.26, 8.023], [9.396, 4.255, 9.527], [0.031, 8.687, 7.892], [7.431, 8.528, 7.468], [2.263, 9.789, 9.6], [3.179, 6.525, 12.928], [4.579, 10.058, 10.794], [0.649, 3.451, 6.142], [0.347, 5.81, 5.432], [7.039, 9.9, 9.827], [4.195, 2.248, 6.332], [9.213, 5.822, 5.747], [9.158, 5.789, 7.374], [6.067, 3.738, 11.568], [9.852, 1.128, 5.899], [0.689, 6.82, 12.203], [2.253, 2.678, 11.328], [8.248, 0.815, 6.072], [3.086, 7.684, 8.086], [8.273, 8.459, 6.052], [10.147, 2.132, 8.175], [2.155, 7.178, 11.748], [4.38, 3.312, 9.366], [3.798, 1.894, 8.892], [8.854, 2.542, 12.103], [2.544, 8.781, 11.894], [5.802, 7.713, 10.508], [9.321, 1.619, 22.604], [5.398, 10.456, 23.305], [7.853, 9.834, 20.511], [4.124, 3.313, 24.502], [5.597, 6.776, 22.992], [8.979, 5.657, 14.322], [9.649, 8.401, 22.092], [0.302, 6.202, 18.516], [10.008, 3.476, 12.611], [8.263, 3.981, 16.431], [2.616, 10.417, 21.149], [3.017, 8.339, 24.249], [10.611, 10.577, 20.571], [1.229, 4.989, 22.809], [5.491, 3.243, 22.962], [7.951, 1.576, 24.14], [0.56, 6.985, 22.792], [2.926, 1.367, 19.088], [4.644, 6.913, 20.736], [5.176, 1.879, 16.48], [2.777, 4.992, 24.112], [3.578, 10.294, 24.697], [9.056, 4.458, 22.352], [7.305, 7.436, 21.945], [0.159, 3.187, 23.069], [8.752, 4.229, 20.345], [6.196, 8.725, 23.794], [7.046, 6.564, 24.49], [3.983, 4.896, 22.466], [6.512, 4.962, 22.585], [2.652, 2.818, 21.069], [8.911, 10.097, 24.102], [1.323, 8.934, 23.339], [6.82, 0.796, 19.645], [5.044, 10.385, 20.72], [9.002, 2.458, 17.627], [8.338, 7.936, 20.282], [8.172, 8.198, 23.664], [6.801, 4.716, 19.819], [9.32, 3.246, 24.622], [5.543, 3.416, 17.735], [1.646, 3.322, 24.674], [1.748, 6.748, 24.553], [1.301, 1.33, 23.134], [5.014, 6.234, 17.673], [3.626, 8.687, 20.563], [5.012, 10.47, 14.369], [1.495, 5.035, 19.787], [10.408, 10.426, 22.541], [4.051, 8.366, 22.591], [2.023, 7.265, 21.209], [3.155, 5.572, 20.782], [6.335, 0.633, 24.88], [3.132, 9.231, 16.853], [9.938, 4.129, 18.57], [2.034, 6.072, 17.483], [2.222, 3.25, 17.533], [10.315, 10.167, 18.706], [3.553, 4.859, 17.075], [9.713, 6.286, 16.846], [8.083, 4.89, 23.987], [10.101, 8.18, 18.922], [6.614, 1.515, 22.576], [9.417, 6.124, 20.209], [3.118, 8.562, 18.69], [6.845, 3.329, 24.47], [9.476, 6.622, 24.0], [4.001, 1.517, 22.626], [4.202, 6.604, 24.511], [1.349, 3.056, 19.522], [2.876, 1.712, 24.273], [5.377, 2.514, 20.354], [1.856, 1.573, 16.872], [2.79, 8.256, 15.159], [6.778, 1.89, 15.299], [7.09, 6.672, 16.063], [7.546, 9.743, 14.903], [0.347, 1.735, 18.148], [8.407, 1.334, 13.133], [3.471, 0.721, 16.525], [8.032, 6.708, 11.628], [3.803, 5.823, 15.239], [3.717, 4.174, 13.659], [4.066, 4.561, 19.291], [6.034, 9.308, 14.001], [9.6, 5.532, 12.284], [1.33, 10.176, 17.252], [7.977, 2.503, 19.387], [3.532, 1.266, 20.642], [8.501, 5.598, 15.89], [5.844, 0.734, 17.984], [5.2, 8.732, 16.737], [7.048, 7.764, 18.719], [4.001, 3.328, 15.641], [9.288, 1.347, 15.804], [6.115, 7.409, 17.318], [10.455, 3.075, 20.919], [8.063, 0.929, 14.775]]}, "run_times": ["melt and quench of 2 cells with the learned potential PET-MAD, 64 runs (170 atoms): 2,165 to 5,495 s each on 4 vCPUs (AMD EPYC, Intel Xeon).", "r²SCAN relaxation, 128 runs (170 atoms): 115 to 897 s each on 16 vCPUs (AMD EPYC, Intel Xeon).", "HSE06 single point, 4 runs (170 atoms): 672 to 1,406 s each on 16 vCPUs (AMD EPYC, Intel Xeon)."]}